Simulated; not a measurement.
{"formula": "CeMnSi", "space_group": "P4/nmm", "property": "magnetic ordering temperature, exchange couplings and magnons", "method": {"name": "r²SCAN linear response, with a classical Monte Carlo", "program": "The DFT code and UppASD 6.0.2"}, "notes": ["These values belong to the calculated collinear order, which may well not be the real one, and another order would have others.", "The spins are turned slightly, with all the electrons free to relax, and the energy is mapped on E = −Σ J e·e over pairs of unit vectors, so a positive J favours parallel spins.", "The response is on a k-mesh of 432 points, with 132 empty bands and a smearing of 0.1 eV.", "The Curie–Weiss temperature is much rougher than an ordering temperature, and can have the wrong sign where couplings compete.", "The remaining notes are on the crystal's structure and ground state.", "r²SCAN leaves the 4f electron of trivalent Ce at the Fermi level, which can make an insulator a metal. A partly filled 4f shell has several states in r²SCAN, and a calculation can end in one that is up to 0.1 eV per atom above the lowest.", "r²SCAN can give a metal moments that are too large, or that the real one lacks, and can choose the wrong order.", "r²SCAN's large moments on Mn made several metals' volumes over 5% too large in our tests."], "caution": "Some of these results are doubtful; see the notes after them.", "structure": {"origin_choice": 2, "cell": {"a": 4.144, "c": 7.336}, "sites": [["Ce", "2c", 0.25, 0.25, 0.3386], ["Mn", "2a", 0.75, 0.25, 0], ["Si", "2c", 0.25, 0.25, 0.7962]], "relaxed_in": "r²SCAN", "starting_structure": "a calculated one from the Materials Project"}, "values": {"neel_temperature_K": null}, "ground_state": {"method": "r²SCAN", "program": "dft", "energy_above_hull_meV_per_atom": 0, "magnetic_order": "antiferromagnetic"}, "notes_on_the_results": {"notes": ["Because of the f moments of Ce, none of the figures below is given as a value.", "In this calculation it is a metal. Its spins are Mn 3.10 μB, with what they induce around them. The moment on Ce (1.16 μB) counts as induced, and not as a spin. Spin–orbit coupling is left out, and the functional describes the f moments of Ce badly, so what follows may be far from the truth.", "The chief couplings in meV, each with the first atom's number of such neighbours and how their spins lie: Mn–Mn −47.9 (4 at 2.93 Å, opposed), −8.4 (2 at 4.14 Å, parallel), +0.5 (2 at 4.14 Å, parallel), +2.9 (4 at 5.86 Å, parallel), −3.7 (4 at 6.55 Å, opposed), +0.2 (4 at 6.55 Å, opposed), −3.6 (2 at 7.34 Å, opposed).", "All of one atom's couplings add up to: Mn +224 meV. In such a sum each counts as positive where it favours this order. The model fades them out between 7 and 14 Å, and each sum is of the faded ones, though the chief couplings are given whole. In the model, parallel spins lie 217 meV per spin above this order, with the structure held.", "In the model this order is stable against every small turn, so no spiral, canting or other order lies lower.", "In a classical Monte Carlo (UppASD) it orders at 598 K, against 865 K in mean field. The Curie–Weiss temperature is −810 K.", "Magnons, by UppASD's linear spin-wave theory without anisotropy: their band is 159 meV wide, and long waves travel at 63 km/s in the fastest direction and 40 in the slowest. The higher magnons would be broadened by the electrons' spin flips.", "The remaining notes are on the crystal's structure and ground state.", "Learned potentials relaxed some other structures of this formula and put them higher, and DFT didn't calculate them, so one may still be lower.", "In its magnetic order, a distortion strains the crystal by up to 0.8% and shifts atoms by up to 0.03 Å, which is averaged out in the structure that is given."]}, "run_times": {"this_property": ["r²SCAN single point (12 atoms, 80 k-points, spin-polarised, light settings): 38 s on 4 vCPUs (AMD EPYC).", "r²SCAN single point with exchange couplings (12 atoms, 432 k-points, spin-polarised): 47 min on 16 vCPUs (AMD EPYC).", "UppASD, classical Heisenberg Monte Carlo temperature scan with the model's ground state and spin waves (4 spins and 332 couplings per cell, supercells of some thousands of spins): 28 s on 16 vCPUs (Intel Xeon).", "Together these used 13 vCPU-hours."]}}